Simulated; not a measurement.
{"formula": "SrICl", "space_group": "P2_1/m", "property": "refractive index and optical absorption", "method": {"name": "r²SCAN+rVV10 by independent particles, moved to HSE06's gap, without excitons, local fields, phonons or spin–orbit coupling", "program": "dft", "known_error": "In our tests on 54 crystals with direct gaps over 1.2 eV, it missed the refractive index measured below the gap by 3% on average, while Abbe numbers were about a quarter too high, and absorption near the edge was often only half the measured."}, "notes": ["If p, d or f levels of I form a band edge, spin–orbit coupling mixes them, which can shrink the spread between polarisations.", "The onsets rest on HSE06's gap, which is too narrow in such halides, and leave out excitons, which lower a real edge and so take back part of that error. In our tests on five, that gap lay from 1.5 eV under the measured edge of absorption to 0.3 above it.", "The remaining notes are on the crystal's structure and ground state.", "The gap of a halide in r²SCAN+rVV10 is typically 25 to 35% too narrow, by our tests.", "With spin–orbit coupling a gap in r²SCAN+rVV10 is usually too narrow, so it needn't be nearer the real one than the gap without."], "caution": "Some of these results are doubtful; see the notes after them.", "structure": {"cell": {"a": 6.396, "b": 4.68, "c": 7.85, "beta": 109.06}, "sites": [["Sr", "2e", 0.1579, 0.25, 0.2605], ["I", "2e", 0.7172, 0.25, 0.4078], ["Cl", "2e", 0.776, 0.25, 0.9299]], "relaxed_in": "r²SCAN+rVV10", "starting_structure": "a calculated one from the Alexandria database"}, "values": {"refractive_index_at_long_wavelengths": 1.81, "electronic_permittivity": 3.27, "refractive_index_at_589_nm": 1.85, "refractive_index_at_589_nm_by_polarisation": {"nearly perpendicular to the ab plane": 1.83, "along b": 1.84, "at 4° from a": 1.87}, "birefringence_at_long_wavelengths": 0.031, "birefringence_at_589_nm": 0.038, "abbe_number": 30, "onset_of_direct_absorption_at_1_per_μm_eV": 5.49, "onset_above_band_gap_eV": 0.14, "onset_of_direct_absorption_at_10_per_μm_eV": 5.77, "direct_absorption_at_589_nm_per_μm": 0, "efficiency_of_an_ideal_solar_cell_0.5_μm_thick_by_direct_absorption_percent": 0.0}, "ground_state": {"method": "r²SCAN+rVV10", "program": "dft", "energy_above_hull_meV_per_atom": 64, "magnetic_order": "none"}, "notes_on_the_results": {"notes": ["Every transition is moved up by 0.50 eV, which makes the least direct gap 5.39 eV, as in HSE06. The band gap in HSE06 is 5.36 eV, and without phonons nothing is absorbed between the two.", "The transition across r²SCAN+rVV10's least direct gap, at Γ, is allowed: its Kane energy 2|p|²/m is 1.93 eV, as a mean over polarisations. Another strong transition lies only 0.08 eV higher, and isn't counted.", "Some polarisation reaches 1 per μm at 5.42 eV, and at 5.80 eV all of them do, a spread of 0.37 eV. The first polarisation lies along b and the last perpendicular to the ab plane, 90° apart.", "Up to 12 eV, the mean ε₂, smoothed by 0.1 eV, has a peak of 6.1 at 8.5 eV.", "Spin–orbit coupling, which is left out, narrows the least direct gap by 0.32 eV, and may move the onsets by as much.", "The remaining notes are on the crystal's structure and ground state.", "The crystal lies 64 meV per atom above another structure of this formula, one from the Materials Project in space group Pnma."]}, "run_times": {"this_property": ["HSE06 single point with band energies (6 atoms, 24 k-points, bands at 7 k-points): 12 s on 16 vCPUs (Intel Xeon).", "r²SCAN+rVV10 single point with independent-particle optics (6 atoms, 72 k-points, 36-point k-mesh for the optics, 83 bands, k·p interpolation between the k-points): 58 s on 4 vCPUs (Intel Xeon).", "r²SCAN+rVV10 single point with independent-particle optics (6 atoms, 72 k-points, 1 k-point for the optics, 31 empty bands): 26 s on 4 vCPUs (Intel Xeon).", "Together these used 8.8 vCPU-minutes."]}}